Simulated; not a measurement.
{"formula": "K2ZnCl4", "space_group": "Pnma", "property": "dielectric response", "method": {"name": "r²SCAN perturbation theory for the field, and r²SCAN+rVV10 finite displacements for the vibrations, at 0 K", "program": "dft", "known_error": "In our tests against measurements, in r²SCAN, electronic permittivities of main-group and closed-shell compounds were typically 4% too high (65 crystals)."}, "notes": ["The indices and the reflectance, at normal incidence, hold well below the gap and above the vibrations, and the polarisability is by Clausius and Mossotti's relation. A single permittivity is a mean over directions, and the single index and the reflectance follow from the mean electronic permittivity. The principal indices are listed lowest first, and the birefringence is their spread.", "Tensors have x along a and y in the plane of a and b, and a Born tensor is that of the atom at its site's listed position, with a row for each direction of the field. An element's sites are numbered in the structure's order.", "The listed frequencies are harmonic, at Γ and transverse, with each degenerate set given once, and a negative one is imaginary. Stability away from Γ wasn't calculated.", "The remaining notes are on the crystal's structure and ground state.", "A real form can lie above another if it is made at high pressure or temperature. DFT can also misrank two forms, as r²SCAN puts rutile above anatase, and hcp Co above bcc.", "The gap of a halide in r²SCAN+rVV10 is typically 25 to 35% too narrow, by our tests."], "values": {"static_permittivity": null, "electronic_permittivity": 2.53, "ionic_permittivity": null, "refractive_index": 1.59, "principal_refractive_indices": [1.574, 1.592, 1.602], "birefringence": 0.027, "reflectance_below_the_gap": 0.052, "electronic_polarisability_Å3_per_formula_unit": 15.5, "static_permittivity_tensor": null, "electronic_permittivity_tensor": [[2.57, 0, 0], [0, 2.53, 0], [0, 0, 2.48]], "born_charges_e": [{"site": "K1", "mean": 1.22, "tensor": [[1.22, 0, 0], [0, 1.15, 0], [-0.02, 0, 1.28]]}, {"site": "K2", "mean": 1.21, "tensor": [[1.35, 0, -0.03], [0, 1.19, 0], [-0.02, 0, 1.09]]}, {"site": "Zn", "mean": 1.79, "tensor": [[1.88, 0, -0.01], [0, 1.82, 0], [-0.01, 0, 1.66]]}, {"site": "Cl1", "mean": -1.03, "tensor": [[-1.54, 0, -0.03], [0, -0.79, 0], [0, 0, -0.78]]}, {"site": "Cl2", "mean": -1.07, "tensor": [[-0.97, 0, -0.2], [0, -0.83, 0], [-0.2, 0, -1.39]]}, {"site": "Cl3", "mean": -1.06, "tensor": [[-0.97, 0.14, 0.11], [0.22, -1.27, -0.28], [0.09, -0.26, -0.93]]}], "infrared_active_frequencies_cm-1": [6, 28, 32, 50, 65, 67, 76, 80, 88, 89, 104, 106, 112, 115, 120, 123, 129, 133, 134, 136, 142, 149, 163, 165, 288, 293, 298, 308, 312, 322, 325], "permittivity_that_each_adds": null, "other_optical_frequencies_cm-1": [-35, -32, -9, 19, 25, 37, 43, 55, 56, 57, 58, 61, 63, 64, 68, 74, 75, 78, 79, 80, 82, 86, 87, 93, 104, 108, 110, 112, 116, 120, 125, 126, 128, 129, 131, 137, 140, 150, 157, 158, 162, 281, 287, 292, 292, 292, 304, 304, 324, 327], "highest_polar_longitudinal_frequency_cm-1": 342}, "structure": {"cell": {"a": 8.831, "b": 7.013, "c": 12.403}, "sites": [["K", "4c", 0.0192, 0.25, 0.1785], ["K", "4c", 0.3845, 0.25, 0.9303], ["Zn", "4c", 0.2838, 0.25, 0.5747], ["Cl", "4c", 0.0362, 0.25, 0.9204], ["Cl", "4c", 0.1861, 0.25, 0.4052], ["Cl", "8d", 0.1775, 0.5062, 0.6538]], "relaxed_in": "r²SCAN+rVV10", "starting_structure": "a calculated one from the Materials Project"}, "ground_state": {"method": "r²SCAN+rVV10", "program": "dft", "energy_above_hull_meV_per_atom": 8, "magnetic_order": "none"}, "notes_on_the_results": {"notes": ["The static permittivity is too unsure to count as a result. A vibration at Γ is imaginary, at 35i cm⁻¹, so in r²SCAN+rVV10 the crystal would distort, unless zero-point motion or heat holds it. The ions' response holds only at a minimum. Moving the atoms along the vibration at 35i cm⁻¹ would lower the space group to P2_12_12_1. As calculated, the static permittivity would be 5.15 along a, 386 along b and 6.18 along c, with a mean of 132.", "The lowest optical vibration's kinetic energy is 79% Cl and 19% K, and the highest one's 67% Cl and 32% Zn.", "By site, the lowest vibration's kinetic energy is 54% Cl1, 19% Cl3 and 16% K1.", "The structure's symmetry forbids piezoelectricity.", "The remaining notes are on the crystal's structure and ground state.", "The crystal lies 8 meV per atom above another structure of this formula, in space group Pna2_1."]}, "run_times": {"this_property": ["r²SCAN+rVV10 finite-difference Γ-point phonons with their ground state (28 atoms, 18 k-points): 4.9 min on 16 vCPUs (Intel Xeon).", "r²SCAN DFPT permittivity and Born charges with their ground state (28 atoms, 18 k-points, further k-points of its own for the field's response): 34 s on 16 vCPUs (AMD EPYC).", "Together these used 88 vCPU-minutes."]}}